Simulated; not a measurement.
{"formula": "C4H22Cl3O10Pr", "space_group": "P-1", "property": "refractive index and optical absorption", "method": {"name": "r²SCAN+rVV10 by independent particles, moved to HSE06's gap, without excitons, local fields, phonons or spin–orbit coupling", "program": "our DFT code", "known_error": "We have no test with 4f electrons held in the core, and in our tests on 54 other crystals with direct gaps over 1.2 eV, it missed the refractive index measured below the gap by 3% on average."}, "notes": ["The onsets share the error of HSE06's gap. In our tests on 19 crystals other than halides to which it gave over 6 eV, HSE06 missed the measured gap, mostly an edge of absorption, by 0.65 eV on average, and was usually too narrow.", "The remaining notes are on the crystal's structure and ground state.", "Pr is calculated as trivalent, with its 4f electrons held in the core, so their moment and levels are left out. Its PAW file is pslibrary's, regenerated with an added f projector that was set by agreement with VASP.", "Pr's filled 4f level can really lie above the anions' bands, and narrow the gap greatly.", "The gap in r²SCAN+rVV10 is usually too narrow, unless a real 4f level lies inside it."], "values": {"refractive_index_at_long_wavelengths": 1.59, "electronic_permittivity": 2.54, "refractive_index_at_589_nm": 1.61, "refractive_index_at_589_nm_by_polarisation": {"at 41° from b": 1.6, "at 36° from a": 1.6, "at 18° from c": 1.62}, "birefringence_at_long_wavelengths": 0.019, "birefringence_at_589_nm": 0.019, "abbe_number": 62, "onset_of_direct_absorption_at_1_per_μm_eV": 7.06, "onset_above_band_gap_eV": 0.35, "onset_of_direct_absorption_at_10_per_μm_eV": 7.75, "direct_absorption_at_589_nm_per_μm": 0, "efficiency_of_an_ideal_solar_cell_0.5_μm_thick_by_direct_absorption_percent": 0.0}, "structure": {"cell": {"a": 7.393, "b": 10.087, "c": 10.25, "alpha": 85.45, "beta": 85.3, "gamma": 79.24}, "sites": [["Pr", "2i", 0.2345, 0.2421, 0.2549], ["H", "2i", 0.0231, 0.2585, 0.5351], ["H", "2i", 0.0744, 0.8001, 0.2543], ["H", "2i", 0.0697, 0.431, 0.6291], ["H", "2i", 0.089, 0.5356, 0.8491], ["H", "2i", 0.0932, 0.5199, 0.1185], ["H", "2i", 0.1029, 0.9778, 0.3788], ["H", "2i", 0.1203, 0.1409, 0.6839], ["H", "2i", 0.0964, 0.2308, 0.9804], ["H", "2i", 0.1336, 0.7782, 0.8621], ["H", "2i", 0.129, 0, 0.0681], ["H", "2i", 0.1878, 0.8127, 0.7144], ["H", "2i", 0.2184, 0.0227, 0.9032], ["H", "2i", 0.2606, 0.9939, 0.464], ["H", "2i", 0.274, 0.5825, 0.4973], ["H", "2i", 0.3592, 0.2468, 0.7298], ["H", "2i", 0.3751, 0.4095, 0.5263], ["H", "2i", 0.3941, 0.504, 0.2992], ["H", "2i", 0.4162, 0.1662, 0.6041], ["H", "2i", 0.4353, 0.3537, 0.0072], ["H", "2i", 0.4345, 0.8708, 0.0577], ["H", "2i", 0.4714, 0.5925, 0.8816], ["H", "2i", 0.513, 0.9638, 0.2273], ["C", "2i", 0.08, 0.4453, 0.5219], ["C", "2i", 0.2331, 0.0427, 0.0048], ["C", "2i", 0.267, 0.479, 0.4764], ["C", "2i", 0.4224, 0.9808, 0.0475], ["O", "2i", 0.0113, 0.8438, 0.3325], ["O", "2i", 0.0448, 0.4359, 0.1402], ["O", "2i", 0.0674, 0.3216, 0.4658], ["O", "2i", 0.0824, 0.8099, 0.7778], ["O", "2i", 0.1684, 0.0455, 0.4083], ["O", "2i", 0.2119, 0.1851, 0.0192], ["O", "2i", 0.2905, 0.4627, 0.3381], ["O", "2i", 0.3551, 0.1605, 0.6924], ["O", "2i", 0.4337, 0.0323, 0.1722], ["O", "2i", 0.4524, 0.3425, 0.1011], ["Cl", "2i", 0.1631, 0.7121, 0.0775], ["Cl", "2i", 0.3676, 0.4339, 0.8033], ["Cl", "2i", 0.4404, 0.8307, 0.5874]], "relaxed_in": "r²SCAN+rVV10", "starting_structure": "a measured one from the Crystallography Open Database"}, "ground_state": {"method": "r²SCAN+rVV10", "program": "our DFT code", "energy_above_hull_meV_per_atom": 67, "magnetic_order_without_4f_moments": "none"}, "notes_on_the_results": {"notes": ["Every transition is moved up by 1.05 eV, which makes the least direct gap 6.82 eV, as in HSE06. The band gap in HSE06 is 6.71 eV, and without phonons nothing is absorbed between the two.", "The transition across r²SCAN+rVV10's least direct gap, at Γ, is forbidden or nearly so: its Kane energy 2|p|²/m is under 0.01 eV. The first transition at that point whose mean Kane energy is 1 eV or more lies 0.42 eV higher.", "Some polarisation reaches 1 per μm at 6.91 eV, and at 7.20 eV all of them do, a spread of 0.29 eV. The first polarisation lies at 25° from a and the last at 49° from c, 84° apart.", "Up to 14 eV, the mean ε₂, smoothed by 0.1 eV, has peaks of 2.9 at 11.0 eV and 3.3 at 12.4 eV.", "Local fields would lower the index and the absorption most for light polarised perpendicular to its chains. The 4f electrons of Pr are held in the core, so every transition from or to them is missing, and the real crystal can absorb light below these onsets."]}, "run_times": {"this_property": ["Our DFT code, HSE06 single point with band energies (80 atoms, 8 k-points, bands at 4 k-points): 4.8 min on 32 vCPUs (AMD EPYC).", "Our DFT code, r²SCAN+rVV10 single point with independent-particle optics (80 atoms, 24 k-points, 12-point k-mesh for the optics, 337 bands, k·p interpolation between the k-points): 80 s on 16 vCPUs (AMD EPYC).", "Our DFT code, r²SCAN+rVV10 single point with independent-particle optics (80 atoms, 24 k-points, 1 k-point for the optics, 146 empty bands): 48 s on 16 vCPUs (AMD EPYC).", "Together these used 3.1 vCPU-hours."]}}